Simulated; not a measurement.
{"formula": "NiRu2Ir6", "space_group": "C2/m", "property": "Bader charges", "method": {"name": "r²SCAN, with Bader's analysis of the density", "program": "our DFT code", "known_error": "In our tests on over 100 crystals, our DFT code's and VASP's mean charges of an element differed by 0.01 e in the median, and by about 0.3 e at most, in perchlorates, where our DFT code's match a calculation with all the electrons."}, "notes": ["Sites are numbered by element in the order of the structure's list, and are given only where an element's atoms differ by 0.05 e or more.", "A Bader charge is not an oxidation state: in a salt it's usually smaller, and in an alloy it also counts how the atoms share the space.", "Our own script averages the atoms' charges, and gives any maximum of the density on a bond between two like atoms of a non-metal or metalloid to those atoms.", "Electrons between the atoms, as in an electride, count as an atom's unless the density has a maximum there.", "The values leave out spin–orbit coupling."], "structure": {"cell": {"a": 8.509, "b": 3.791, "c": 8.057, "beta": 108.5}, "sites": [["Ni", "2a", 0, 0, 0], ["Ru", "4i", 0.3324, 0, 0.7813], ["Ir", "4i", 0.0004, 0, 0.3312], ["Ir", "4i", 0.3292, 0, 0.4408], ["Ir", "4i", 0.3328, 0, 0.1073]], "relaxed_in": "r²SCAN", "starting_structure": "a calculated one from the Alexandria database"}, "values": {"mean_charges_e": {"Ni": 0.25, "Ru": 0.33, "Ir": -0.15}, "charges_of_unlike_sites_e": {"Ir1": -0.15, "Ir2": -0.08, "Ir3": -0.22}, "mean_basin_volumes_Å3": {"Ni": 9.9, "Ru": 12.7, "Ir": 14.6}}, "ground_state": {"method": "r²SCAN", "program": "our DFT code", "energy_above_hull_meV_per_atom": 30, "magnetic_order": "none"}, "run_times": {"this_property": ["Our DFT code, r²SCAN single point with Bader charges (9 atoms, 735 k-points): 18 s on 16 vCPUs (AMD EPYC)."]}}